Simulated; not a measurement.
{"material": "amorphous Ga₀.₈Zr₀.₂O₀.₉₇N₀.₄₂ on 4H-SiC", "family": "amorphous insulators on GaN and silicon carbide", "design": {"channel": "4H-SiC", "host": "Ga", "guest": "Zr", "share": 0.2, "nitrogen": 0.3}, "what": "one periodic stack of amorphous Ga₀.₈Zr₀.₂O₀.₉₇N₀.₄₂ and 4H-SiC(0001), with two interfaces", "formula": "Ga40Zr10C120H24N24O56Si120", "method": "Quenched from the melt with the learned potential PET-MAD, and partly relaxed in r²SCAN with the channel's inner planes held. The barriers use this stack's line-up, HSE06 edges for the channel, and dielectric-dependent PBE0 edges for the vibrating glass. The channel is two mirrored halves, whose backs are capped with hydrogen and face each other across a gap.", "check_against_measurements": {"summary": "Barriers for holes were compared with 18 photoemission values from three groups, mostly of simple oxides on GaN. A change of insulator within one group's values was 0.63 eV off, against 1.03 eV for predicting no change, but among the metal oxides alone it was hardly better than predicting no change. Barriers for electrons failed the same check (1.6 eV off, no better than no change), and oxynitrides, the interface's own dipole and the other properties are unchecked.", "properties": {"barrier for holes": {"bar": "missed, with an error in a change of 0.63 eV, where 0.5 was allowed and predicting no change gives 1.03", "least_change_taken_as_resolved": "0.65 eV"}}, "failed": {"barrier for electrons": "an error in a change of 1.63 eV, against a bar of 0.50 and 1.60 for predicting no change"}}, "known_limit": "Against 12 measured cases on GaN and SiC, ten of this method's conduction edges were within about 0.8 eV, as often high as low. MgO's was about 3 eV too low, and that of an oxide of Al and Ti 1.5 eV too high. So a change in the barrier for electrons between insulators was no better than predicting none.", "caveats": ["By our own rule, a cell is partly crystallised if its cations' strongest Bragg peak is over half a perfect crystal's. Glassy ones have 0.15 to 0.4 of it, and some lie between.", "The hybrid's gaps of these glasses can miss those of real films by about 2 eV either way. Silica's is 9.9 eV against a measured 8.9 (Afanas'ev and Stesmans, 2000), and MgO's barriers on GaN are 2.3 eV for holes and 0.1 for electrons, against a measured 1.2 and 2.8 (Supardan and colleagues, 2019)."], "quench_ps": 14.1, "partly_crystallised": false, "strongest_bragg_peak_of_the_cations": 0.269, "barriers_ev": {"electrons": -0.529, "holes": 1.097}, "r2scan_gap_at_one_k_point_ev": 2.197, "largest_force_left_ev_angstrom": 0.04, "structure_from_learned_potential": {"lattice_angstrom": [[9.228, 5.328, 0.0], [-9.228, 5.328, 0.0], [0.0, 0.0, 45.552]], "sites_fractional": [["Si", 0.9988, 0.506, 0.6011], ["Si", 0.1693, 0.8388, 0.6015], ["Si", 0.0036, 0.0016, 0.6039], ["Si", 0.1703, 0.3422, 0.6018], ["Si", 0.3385, 0.6761, 0.5995], ["Si", 0.3324, 0.1705, 0.6034], ["Si", 0.5012, 0.5068, 0.602], ["Si", 0.6692, 0.839, 0.6026], ["Si", 0.5056, 0.0062, 0.6031], ["Si", 0.6692, 0.3387, 0.6018], ["Si", 0.8305, 0.6692, 0.6011], ["Si", 0.8361, 0.1744, 0.6005], ["C", 0.1675, 0.6711, 0.5875], ["C", 0.3368, 0.0049, 0.589], ["C", 0.1674, 0.1723, 0.5886], ["C", 0.3354, 0.5058, 0.5876], ["C", 0.5053, 0.8409, 0.5876], ["C", 0.5011, 0.3381, 0.5889], ["C", 0.6661, 0.6722, 0.5878], ["C", 0.8362, 0.005, 0.5891], ["C", 0.6685, 0.1717, 0.5878], ["C", 0.8334, 0.5032, 0.5872], ["C", 0.0018, 0.8362, 0.5881], ["C", 0.0027, 0.3402, 0.5879], ["Si", 0.1662, 0.6674, 0.5461], ["Si", 0.3339, 0.0009, 0.547], ["Si", 0.1667, 0.1675, 0.547], ["Si", 0.3336, 0.5004, 0.5462], ["Si", 0.5014, 0.835, 0.5463], ["Si", 0.5, 0.3341, 0.547], ["Si", 0.6663, 0.6677, 0.5464], ["Si", 0.8339, 0.0006, 0.5469], ["Si", 0.6665, 0.1671, 0.5464], ["Si", 0.8332, 0.5003, 0.5461], ["Si", 0.0006, 0.8342, 0.5466], ["Si", 0.0006, 0.3344, 0.5462], ["C", 0.1667, 0.5, 0.5326], ["C", 0.3333, 0.8333, 0.5326], ["C", 0.1667, 1.0, 0.5326], ["C", 0.3333, 0.3333, 0.5326], ["C", 0.5, 0.6667, 0.5326], ["C", 0.5, 0.1667, 0.5326], ["C", 0.6667, 0.5, 0.5326], ["C", 0.8333, 0.8333, 0.5326], ["C", 0.6667, 1.0, 0.5326], ["C", 0.8333, 0.3333, 0.5326], ["C", 0.0, 0.6667, 0.5326], ["C", 0.0, 0.1667, 0.5326], ["Si", 0.1667, 0.5, 0.491], ["Si", 0.3333, 0.8333, 0.491], ["Si", 0.1667, 1.0, 0.491], ["Si", 0.3333, 0.3333, 0.491], ["Si", 0.5, 0.6667, 0.491], ["Si", 0.5, 0.1667, 0.491], ["Si", 0.6667, 0.5, 0.491], ["Si", 0.8333, 0.8333, 0.491], ["Si", 0.6667, 1.0, 0.491], ["Si", 0.8333, 0.3333, 0.491], ["Si", 0.0, 0.6667, 0.491], ["Si", 0.0, 0.1667, 0.491], ["C", 0.1667, 0.6667, 0.4772], ["C", 0.3333, 0.0, 0.4772], ["C", 0.1667, 0.1667, 0.4772], ["C", 0.3333, 0.5, 0.4772], ["C", 0.5, 0.8333, 0.4772], ["C", 0.5, 0.3333, 0.4772], ["C", 0.6667, 0.6667, 0.4772], ["C", 0.8333, 0.0, 0.4772], ["C", 0.6667, 0.1667, 0.4772], ["C", 0.8333, 0.5, 0.4772], ["C", 0.0, 0.8333, 0.4772], ["C", 0.0, 0.3333, 0.4772], ["Si", 0.1667, 0.6667, 0.4358], ["Si", 0.3333, 0.0, 0.4358], ["Si", 0.1667, 0.1667, 0.4358], ["Si", 0.3333, 0.5, 0.4358], ["Si", 0.5, 0.8333, 0.4358], ["Si", 0.5, 0.3333, 0.4358], ["Si", 0.6667, 0.6667, 0.4358], ["Si", 0.8333, 0.0, 0.4358], ["Si", 0.6667, 0.1667, 0.4358], ["Si", 0.8333, 0.5, 0.4358], ["Si", 0.0, 0.8333, 0.4358], ["Si", 0.0, 0.3333, 0.4358], ["C", 1.0, 0.5, 0.4221], ["C", 0.1667, 0.8333, 0.4221], ["C", 0.0, 0.0, 0.4221], ["C", 0.1667, 0.3333, 0.4221], ["C", 0.3333, 0.6667, 0.4221], ["C", 0.3333, 0.1667, 0.4221], ["C", 0.5, 0.5, 0.4221], ["C", 0.6667, 0.8333, 0.4221], ["C", 0.5, 1.0, 0.4221], ["C", 0.6667, 0.3333, 0.4221], ["C", 0.8333, 0.6667, 0.4221], ["C", 0.8333, 0.1667, 0.4221], ["Si", 1.0, 0.5, 0.3805], ["Si", 0.1667, 0.8333, 0.3805], ["Si", 0.0, 0.0, 0.3805], ["Si", 0.1667, 0.3333, 0.3805], ["Si", 0.3333, 0.6667, 0.3805], ["Si", 0.3333, 0.1667, 0.3805], ["Si", 0.5, 0.5, 0.3805], ["Si", 0.6667, 0.8333, 0.3805], ["Si", 0.5, 1.0, 0.3805], ["Si", 0.6667, 0.3333, 0.3805], ["Si", 0.8333, 0.6667, 0.3805], ["Si", 0.8333, 0.1667, 0.3805], ["C", 0.1667, 0.6667, 0.3667], ["C", 0.3333, 0.0, 0.3667], ["C", 0.1667, 0.1667, 0.3667], ["C", 0.3333, 0.5, 0.3667], ["C", 0.5, 0.8333, 0.3667], ["C", 0.5, 0.3333, 0.3667], ["C", 0.6667, 0.6667, 0.3667], ["C", 0.8333, 0.0, 0.3667], ["C", 0.6667, 0.1667, 0.3667], ["C", 0.8333, 0.5, 0.3667], ["C", 0.0, 0.8333, 0.3667], ["C", 0.0, 0.3333, 0.3667], ["H", 0.1667, 0.6667, 0.3432], ["H", 0.3333, 0.0, 0.3432], ["H", 0.1667, 0.1667, 0.3432], ["H", 0.3333, 0.5, 0.3432], ["H", 0.5, 0.8333, 0.3432], ["H", 0.5, 0.3333, 0.3432], ["H", 0.6667, 0.6667, 0.3432], ["H", 0.8333, 0.0, 0.3432], ["H", 0.6667, 0.1667, 0.3432], ["H", 0.8333, 0.5, 0.3432], ["H", 0.0, 0.8333, 0.3432], ["H", 0.0, 0.3333, 0.3432], ["Si", 0.0013, 0.5013, 0.9986], ["Si", 0.1678, 0.8342, 0.001], ["Si", 0.9995, 0.9993, 0.0007], ["Si", 0.1681, 0.3307, 0.9999], ["Si", 0.33, 0.6622, 0.9988], ["Si", 0.3299, 0.1628, 0.9988], ["Si", 0.5026, 0.5007, 0.0017], ["Si", 0.6693, 0.8315, 1.0], ["Si", 0.5017, 0.0021, 1.0], ["Si", 0.6706, 0.3318, 0.9992], ["Si", 0.8345, 0.6658, 0.0016], ["Si", 0.8295, 0.1615, 0.9991], ["C", 0.1673, 0.6662, 0.0134], ["C", 0.3343, 0.0001, 0.0139], ["C", 0.1666, 0.165, 0.0139], ["C", 0.3332, 0.4988, 0.0139], ["C", 0.4995, 0.8312, 0.0121], ["C", 0.5, 0.3301, 0.0125], ["C", 0.6685, 0.6665, 0.0148], ["C", 0.8335, 0.9988, 0.0141], ["C", 0.6674, 0.1657, 0.0141], ["C", 0.8347, 0.499, 0.0138], ["C", 0.0007, 0.8334, 0.0143], ["C", 0.9995, 0.3318, 0.012], ["Si", 0.1668, 0.6664, 0.0551], ["Si", 0.3337, 0.0004, 0.0553], ["Si", 0.1668, 0.1665, 0.0553], ["Si", 0.333, 0.4999, 0.0553], ["Si", 0.4997, 0.8328, 0.0546], ["Si", 0.4998, 0.3322, 0.0547], ["Si", 0.6671, 0.6669, 0.0558], ["Si", 0.8333, 1.0, 0.0553], ["Si", 0.6669, 0.1666, 0.0552], ["Si", 0.8336, 0.4995, 0.0552], ["Si", 0.0001, 0.8334, 0.0556], ["Si", 0.9996, 0.333, 0.0545], ["C", 0.1667, 0.5, 0.069], ["C", 0.3333, 0.8333, 0.069], ["C", 0.1667, 1.0, 0.069], ["C", 0.3333, 0.3333, 0.069], ["C", 0.5, 0.6667, 0.069], ["C", 0.5, 0.1667, 0.069], ["C", 0.6667, 0.5, 0.069], ["C", 0.8333, 0.8333, 0.069], ["C", 0.6667, 1.0, 0.069], ["C", 0.8333, 0.3333, 0.069], ["C", 0.0, 0.6667, 0.069], ["C", 0.0, 0.1667, 0.069], ["Si", 0.1667, 0.5, 0.1105], ["Si", 0.3333, 0.8333, 0.1105], ["Si", 0.1667, 1.0, 0.1105], ["Si", 0.3333, 0.3333, 0.1105], ["Si", 0.5, 0.6667, 0.1105], ["Si", 0.5, 0.1667, 0.1105], ["Si", 0.6667, 0.5, 0.1105], ["Si", 0.8333, 0.8333, 0.1105], ["Si", 0.6667, 1.0, 0.1105], ["Si", 0.8333, 0.3333, 0.1105], ["Si", 0.0, 0.6667, 0.1105], ["Si", 0.0, 0.1667, 0.1105], ["C", 0.1667, 0.6667, 0.1244], ["C", 0.3333, 0.0, 0.1244], ["C", 0.1667, 0.1667, 0.1244], ["C", 0.3333, 0.5, 0.1244], ["C", 0.5, 0.8333, 0.1244], ["C", 0.5, 0.3333, 0.1244], ["C", 0.6667, 0.6667, 0.1244], ["C", 0.8333, 0.0, 0.1244], ["C", 0.6667, 0.1667, 0.1244], ["C", 0.8333, 0.5, 0.1244], ["C", 0.0, 0.8333, 0.1244], ["C", 0.0, 0.3333, 0.1244], ["Si", 0.1667, 0.6667, 0.1658], ["Si", 0.3333, 0.0, 0.1658], ["Si", 0.1667, 0.1667, 0.1658], ["Si", 0.3333, 0.5, 0.1658], ["Si", 0.5, 0.8333, 0.1658], ["Si", 0.5, 0.3333, 0.1658], ["Si", 0.6667, 0.6667, 0.1658], ["Si", 0.8333, 0.0, 0.1658], ["Si", 0.6667, 0.1667, 0.1658], ["Si", 0.8333, 0.5, 0.1658], ["Si", 0.0, 0.8333, 0.1658], ["Si", 0.0, 0.3333, 0.1658], ["C", 1.0, 0.5, 0.1795], ["C", 0.1667, 0.8333, 0.1795], ["C", 0.0, 0.0, 0.1795], ["C", 0.1667, 0.3333, 0.1795], ["C", 0.3333, 0.6667, 0.1795], ["C", 0.3333, 0.1667, 0.1795], ["C", 0.5, 0.5, 0.1795], ["C", 0.6667, 0.8333, 0.1795], ["C", 0.5, 1.0, 0.1795], ["C", 0.6667, 0.3333, 0.1795], ["C", 0.8333, 0.6667, 0.1795], ["C", 0.8333, 0.1667, 0.1795], ["Si", 1.0, 0.5, 0.2211], ["Si", 0.1667, 0.8333, 0.2211], ["Si", 0.0, 0.0, 0.2211], ["Si", 0.1667, 0.3333, 0.2211], ["Si", 0.3333, 0.6667, 0.2211], ["Si", 0.3333, 0.1667, 0.2211], ["Si", 0.5, 0.5, 0.2211], ["Si", 0.6667, 0.8333, 0.2211], ["Si", 0.5, 1.0, 0.2211], ["Si", 0.6667, 0.3333, 0.2211], ["Si", 0.8333, 0.6667, 0.2211], ["Si", 0.8333, 0.1667, 0.2211], ["C", 0.1667, 0.6667, 0.2349], ["C", 0.3333, 0.0, 0.2349], ["C", 0.1667, 0.1667, 0.2349], ["C", 0.3333, 0.5, 0.2349], ["C", 0.5, 0.8333, 0.2349], ["C", 0.5, 0.3333, 0.2349], ["C", 0.6667, 0.6667, 0.2349], ["C", 0.8333, 0.0, 0.2349], ["C", 0.6667, 0.1667, 0.2349], ["C", 0.8333, 0.5, 0.2349], ["C", 0.0, 0.8333, 0.2349], ["C", 0.0, 0.3333, 0.2349], ["H", 0.1667, 0.6667, 0.2584], ["H", 0.3333, 0.0, 0.2584], ["H", 0.1667, 0.1667, 0.2584], ["H", 0.3333, 0.5, 0.2584], ["H", 0.5, 0.8333, 0.2584], ["H", 0.5, 0.3333, 0.2584], ["H", 0.6667, 0.6667, 0.2584], ["H", 0.8333, 0.0, 0.2584], ["H", 0.6667, 0.1667, 0.2584], ["H", 0.8333, 0.5, 0.2584], ["H", 0.0, 0.8333, 0.2584], ["H", 0.0, 0.3333, 0.2584], ["N", 0.9977, 0.5128, 0.6403], ["Zr", 0.7981, 0.2973, 0.8286], ["N", 0.3328, 0.1742, 0.6408], ["Ga", 0.8815, 0.6042, 0.7786], ["O", 0.5448, 0.9029, 0.6951], ["O", 0.9523, 0.4397, 0.7004], ["O", 0.1512, 0.1983, 0.6861], ["O", 0.1848, 0.8533, 0.8626], ["Ga", 0.836, 0.0017, 0.9381], ["O", 0.3917, 0.1051, 0.8519], ["O", 0.9454, 0.2861, 0.8058], ["O", 0.9128, 0.4321, 0.8628], ["Ga", 0.3953, 0.9762, 0.8798], ["O", 0.8546, 0.8396, 0.9188], ["Ga", 0.6711, 0.6655, 0.6579], ["Zr", 0.9694, 0.3044, 0.8922], ["O", 0.8418, 0.1877, 0.6375], ["Zr", 0.8783, 0.7822, 0.727], ["N", 0.7729, 0.9136, 0.7406], ["O", 0.1469, 0.9861, 0.9171], ["O", 0.3156, 0.8117, 0.7375], ["N", 0.6054, 0.2576, 0.8051], ["O", 0.1693, 0.8336, 0.6387], ["O", 0.1802, 0.6291, 0.829], ["O", 0.187, 0.3286, 0.9639], ["Ga", 0.5688, 0.6012, 0.7799], ["N", 0.3267, 0.8368, 0.9157], ["Ga", 0.0018, 0.8241, 0.942], ["O", 0.0051, 0.5157, 0.9627], ["O", 0.3387, 0.6871, 0.6354], ["O", 0.8968, 0.7338, 0.8641], ["Ga", 0.8887, 0.8584, 0.8308], ["O", 0.69, 0.3306, 0.9637], ["O", 0.3101, 0.1438, 0.9626], ["O", 0.8507, 0.0801, 0.6833], ["N", 0.4549, 0.6944, 0.7937], ["N", 0.5159, 0.0075, 0.6411], ["Ga", 0.5585, 0.8458, 0.8218], ["Ga", 0.1654, 0.6534, 0.9307], ["N", 0.2092, 0.3844, 0.794], ["Ga", 0.341, 0.003, 0.939], ["O", 0.6763, 0.4883, 0.9189], ["O", 0.9968, 0.6626, 0.9199], ["Ga", 0.0477, 0.896, 0.8825], ["Zr", 0.5011, 0.2052, 0.6691], ["Zr", 0.0159, 0.6388, 0.8454], ["O", 0.6774, 0.3333, 0.6381], ["Ga", 0.6989, 0.9651, 0.8726], ["O", 0.4983, 0.5186, 0.6383], ["Ga", 0.1787, 0.5332, 0.654], ["Zr", 0.0827, 0.2014, 0.8259], ["N", 0.3291, 0.3383, 0.9135], ["Ga", 0.3495, 0.854, 0.6621], ["O", 0.4575, 0.6335, 0.7352], ["Ga", 0.3445, 0.6852, 0.7594], ["O", 0.3121, 0.6385, 0.9624], ["O", 0.0519, 0.0187, 0.8517], ["Ga", 0.0559, 0.3675, 0.7701], ["Ga", 0.0098, 0.1656, 0.6565], ["O", 0.8758, 0.5106, 0.8123], ["O", 0.0144, 0.7982, 0.812], ["Ga", 0.4466, 0.9878, 0.7207], ["O", 0.2366, 0.6706, 0.6839], ["Ga", 0.6562, 0.151, 0.9341], ["Zr", 0.0962, 0.6479, 0.7175], ["Ga", 0.3011, 0.464, 0.8864], ["O", 0.9975, 0.9965, 0.9642], ["Ga", 0.1724, 0.1743, 0.9336], ["O", 0.8293, 0.1536, 0.859], ["O", 0.0368, 0.9884, 0.7188], ["Ga", 0.6728, 0.0027, 0.662], ["Ga", 0.5133, 0.4955, 0.717], ["N", 0.4926, 0.4148, 0.7568], ["Ga", 0.4786, 0.2886, 0.831], ["O", 0.8071, 0.135, 0.9636], ["O", 0.7611, 0.6798, 0.7691], ["N", 0.9161, 0.2137, 0.7469], ["N", 0.0138, 0.0033, 0.641], ["Zr", 0.1433, 0.998, 0.6766], ["Ga", 0.93, 0.0839, 0.7193], ["N", 0.8177, 0.6589, 0.6378], ["O", 0.1669, 0.8427, 0.9646], ["Ga", 0.5333, 0.0713, 0.7858], ["O", 0.5464, 0.4087, 0.8653], ["O", 0.5009, 0.0158, 0.964], ["Ga", 0.4997, 0.3213, 0.9036], ["O", 0.0061, 0.7189, 0.7499], ["N", 0.4608, 0.3521, 0.69], ["N", 0.4899, 0.1392, 0.9112], ["O", 0.8227, 0.317, 0.9177], ["O", 0.3546, 0.9332, 0.7973], ["Ga", 0.2936, 0.5553, 0.8187], ["Ga", 0.5849, 0.5954, 0.8505], ["Ga", 0.3291, 0.3179, 0.7804], ["O", 0.8377, 0.6691, 0.9652], ["O", 0.7949, 0.4314, 0.7519], ["N", 0.577, 0.1391, 0.746], ["O", 0.1435, 0.5504, 0.7547], ["Ga", 0.3461, 0.4875, 0.9432], ["O", 0.5152, 0.92, 0.8565], ["Ga", 0.9808, 0.679, 0.6554], ["O", 0.558, 0.5022, 0.8146], ["Ga", 0.3222, 0.3306, 0.6611], ["Zr", 0.2294, 0.9733, 0.8219], ["N", 0.28, 0.1891, 0.8113], ["Ga", 0.8377, 0.4811, 0.9374], ["Ga", 0.6032, 0.321, 0.7639], ["N", 0.676, 0.6754, 0.6996], ["O", 0.7001, 0.2303, 0.689], ["O", 0.9285, 0.0179, 0.8025], ["N", 0.0138, 0.761, 0.6927], ["Ga", 0.6109, 0.8006, 0.7167], ["O", 0.5104, 0.5181, 0.9659], ["N", 0.4793, 0.6359, 0.9134], ["Ga", 0.8422, 0.3529, 0.6618], ["O", 0.667, 0.019, 0.7998], ["O", 0.6684, 0.8373, 0.6398], ["Ga", 0.4889, 0.8149, 0.919], ["O", 0.1569, 0.4937, 0.9085], ["Zr", 0.6663, 0.6609, 0.933], ["Ga", 0.7964, 0.2849, 0.7265], ["O", 0.1344, 0.3278, 0.8618], ["N", 0.6752, 0.9834, 0.9137], ["O", 0.3949, 0.5669, 0.8532], ["N", 0.6953, 0.8098, 0.8451], ["N", 0.1723, 0.3588, 0.6411], ["O", 0.6829, 0.8273, 0.9641], ["N", 0.3435, 0.0023, 0.6887], ["Ga", 0.8123, 0.0352, 0.7735], ["O", 0.9968, 0.1557, 0.9169]]}, "structure_after_r2scan": {"lattice_angstrom": [[9.228, 5.328, 0.0], [-9.228, 5.328, 0.0], [0.0, 0.0, 45.552]], "sites_fractional": [["Si", 0.9971, 0.5038, 0.6011], ["Si", 0.1676, 0.8367, 0.6014], ["Si", 0.0026, 0.0003, 0.6038], ["Si", 0.1686, 0.3401, 0.6018], ["Si", 0.3368, 0.6738, 0.5996], ["Si", 0.3321, 0.1692, 0.6031], ["Si", 0.5001, 0.5052, 0.6018], ["Si", 0.6674, 0.8367, 0.6024], ["Si", 0.5039, 0.0038, 0.6031], ["Si", 0.6676, 0.3365, 0.6018], ["Si", 0.8291, 0.6674, 0.6012], ["Si", 0.8343, 0.1725, 0.6005], ["C", 0.1662, 0.6694, 0.5876], ["C", 0.3352, 0.0029, 0.589], ["C", 0.1667, 0.1707, 0.5886], ["C", 0.3342, 0.5041, 0.5876], ["C", 0.5035, 0.8386, 0.5876], ["C", 0.5004, 0.3368, 0.5888], ["C", 0.6651, 0.6707, 0.5877], ["C", 0.8349, 0.0034, 0.5892], ["C", 0.6672, 0.1699, 0.5878], ["C", 0.832, 0.5018, 0.5873], ["C", 0.0003, 0.8345, 0.5881], ["C", 0.0012, 0.3382, 0.5879], ["Si", 0.166, 0.667, 0.5462], ["Si", 0.3337, 0.0005, 0.547], ["Si", 0.1666, 0.1673, 0.547], ["Si", 0.3334, 0.5001, 0.5462], ["Si", 0.5011, 0.8345, 0.5463], ["Si", 0.5, 0.3339, 0.5469], ["Si", 0.6661, 0.6674, 0.5464], ["Si", 0.8336, 0.0002, 0.547], ["Si", 0.6662, 0.1667, 0.5464], ["Si", 0.8331, 0.5, 0.5462], ["Si", 0.0003, 0.8338, 0.5467], ["Si", 0.0003, 0.3341, 0.5463], ["C", 0.1667, 0.5, 0.5326], ["C", 0.3333, 0.8333, 0.5326], ["C", 0.1667, 1.0, 0.5326], ["C", 0.3333, 0.3333, 0.5326], ["C", 0.5, 0.6667, 0.5326], ["C", 0.5, 0.1667, 0.5326], ["C", 0.6667, 0.5, 0.5326], ["C", 0.8333, 0.8333, 0.5326], ["C", 0.6667, 1.0, 0.5326], ["C", 0.8333, 0.3333, 0.5326], ["C", 0.0, 0.6667, 0.5326], ["C", 0.0, 0.1667, 0.5326], ["Si", 0.1667, 0.5, 0.491], ["Si", 0.3333, 0.8333, 0.491], ["Si", 0.1667, 1.0, 0.491], ["Si", 0.3333, 0.3333, 0.491], ["Si", 0.5, 0.6667, 0.491], ["Si", 0.5, 0.1667, 0.491], ["Si", 0.6667, 0.5, 0.491], ["Si", 0.8333, 0.8333, 0.491], ["Si", 0.6667, 1.0, 0.491], ["Si", 0.8333, 0.3333, 0.491], ["Si", 0.0, 0.6667, 0.491], ["Si", 0.0, 0.1667, 0.491], ["C", 0.1667, 0.6667, 0.4772], ["C", 0.3333, 0.0, 0.4772], ["C", 0.1667, 0.1667, 0.4772], ["C", 0.3333, 0.5, 0.4772], ["C", 0.5, 0.8333, 0.4772], ["C", 0.5, 0.3333, 0.4772], ["C", 0.6667, 0.6667, 0.4772], ["C", 0.8333, 0.0, 0.4772], ["C", 0.6667, 0.1667, 0.4772], ["C", 0.8333, 0.5, 0.4772], ["C", 0.0, 0.8333, 0.4772], ["C", 0.0, 0.3333, 0.4772], ["Si", 0.1667, 0.6667, 0.4358], ["Si", 0.3333, 0.0, 0.4358], ["Si", 0.1667, 0.1667, 0.4358], ["Si", 0.3333, 0.5, 0.4358], ["Si", 0.5, 0.8333, 0.4358], ["Si", 0.5, 0.3333, 0.4358], ["Si", 0.6667, 0.6667, 0.4358], ["Si", 0.8333, 0.0, 0.4358], ["Si", 0.6667, 0.1667, 0.4358], ["Si", 0.8333, 0.5, 0.4358], ["Si", 0.0, 0.8333, 0.4358], ["Si", 0.0, 0.3333, 0.4358], ["C", 1.0, 0.5, 0.4221], ["C", 0.1667, 0.8333, 0.4221], ["C", 0.0, 0.0, 0.4221], ["C", 0.1667, 0.3333, 0.4221], ["C", 0.3333, 0.6667, 0.4221], ["C", 0.3333, 0.1667, 0.4221], ["C", 0.5, 0.5, 0.4221], ["C", 0.6667, 0.8333, 0.4221], ["C", 0.5, 1.0, 0.4221], ["C", 0.6667, 0.3333, 0.4221], ["C", 0.8333, 0.6667, 0.4221], ["C", 0.8333, 0.1667, 0.4221], ["Si", 1.0, 0.5, 0.3805], ["Si", 0.1667, 0.8333, 0.3805], ["Si", 0.0, 0.0, 0.3805], ["Si", 0.1667, 0.3333, 0.3805], ["Si", 0.3333, 0.6667, 0.3805], ["Si", 0.3333, 0.1667, 0.3805], ["Si", 0.5, 0.5, 0.3805], ["Si", 0.6667, 0.8333, 0.3805], ["Si", 0.5, 1.0, 0.3805], ["Si", 0.6667, 0.3333, 0.3805], ["Si", 0.8333, 0.6667, 0.3805], ["Si", 0.8333, 0.1667, 0.3805], ["C", 0.1667, 0.6667, 0.3667], ["C", 0.3333, 0.0, 0.3667], ["C", 0.1667, 0.1667, 0.3667], ["C", 0.3333, 0.5, 0.3667], ["C", 0.5, 0.8333, 0.3667], ["C", 0.5, 0.3333, 0.3667], ["C", 0.6667, 0.6667, 0.3667], ["C", 0.8333, 0.0, 0.3667], ["C", 0.6667, 0.1667, 0.3667], ["C", 0.8333, 0.5, 0.3667], ["C", 0.0, 0.8333, 0.3667], ["C", 0.0, 0.3333, 0.3667], ["H", 0.1667, 0.6667, 0.3432], ["H", 0.3333, 0.0, 0.3432], ["H", 0.1667, 0.1667, 0.3432], ["H", 0.3333, 0.5, 0.3432], ["H", 0.5, 0.8333, 0.3432], ["H", 0.5, 0.3333, 0.3432], ["H", 0.6667, 0.6667, 0.3432], ["H", 0.8333, 0.0, 0.3432], ["H", 0.6667, 0.1667, 0.3432], ["H", 0.8333, 0.5, 0.3432], ["H", 0.0, 0.8333, 0.3432], ["H", 0.0, 0.3333, 0.3432], ["Si", 0.9998, 0.4986, 0.9986], ["Si", 0.166, 0.8311, 0.001], ["Si", 0.998, 0.9969, 0.0007], ["Si", 0.1663, 0.328, 1.0], ["Si", 0.3289, 0.6594, 0.9988], ["Si", 0.3281, 0.1599, 0.9988], ["Si", 0.5009, 0.4979, 0.0016], ["Si", 0.6678, 0.8289, 0.9999], ["Si", 0.4998, 0.999, 1.0], ["Si", 0.6686, 0.329, 0.9994], ["Si", 0.8324, 0.6626, 0.0015], ["Si", 0.8274, 0.1586, 0.9991], ["C", 0.1661, 0.6639, 0.0133], ["C", 0.3327, 0.9974, 0.0138], ["C", 0.1649, 0.1626, 0.0139], ["C", 0.3319, 0.4964, 0.0139], ["C", 0.4984, 0.8289, 0.012], ["C", 0.4984, 0.3279, 0.0124], ["C", 0.6669, 0.6638, 0.0147], ["C", 0.8321, 0.9963, 0.014], ["C", 0.6656, 0.1631, 0.0141], ["C", 0.8333, 0.4967, 0.0137], ["C", 0.9992, 0.8308, 0.0141], ["C", 0.9979, 0.3294, 0.0119], ["Si", 0.1666, 0.666, 0.055], ["Si", 0.3334, 0.9999, 0.0552], ["Si", 0.1664, 0.166, 0.0552], ["Si", 0.3328, 0.4995, 0.0553], ["Si", 0.4995, 0.8323, 0.0546], ["Si", 0.4995, 0.3317, 0.0547], ["Si", 0.6668, 0.6664, 0.0557], ["Si", 0.833, 0.9995, 0.0553], ["Si", 0.6666, 0.1661, 0.0552], ["Si", 0.8334, 0.4991, 0.0551], ["Si", 0.9998, 0.833, 0.0555], ["Si", 0.9992, 0.3325, 0.0544], ["C", 0.1667, 0.5, 0.069], ["C", 0.3333, 0.8333, 0.069], ["C", 0.1667, 1.0, 0.069], ["C", 0.3333, 0.3333, 0.069], ["C", 0.5, 0.6667, 0.069], ["C", 0.5, 0.1667, 0.069], ["C", 0.6667, 0.5, 0.069], ["C", 0.8333, 0.8333, 0.069], ["C", 0.6667, 1.0, 0.069], ["C", 0.8333, 0.3333, 0.069], ["C", 0.0, 0.6667, 0.069], ["C", 0.0, 0.1667, 0.069], ["Si", 0.1667, 0.5, 0.1105], ["Si", 0.3333, 0.8333, 0.1105], ["Si", 0.1667, 1.0, 0.1105], ["Si", 0.3333, 0.3333, 0.1105], ["Si", 0.5, 0.6667, 0.1105], ["Si", 0.5, 0.1667, 0.1105], ["Si", 0.6667, 0.5, 0.1105], ["Si", 0.8333, 0.8333, 0.1105], ["Si", 0.6667, 1.0, 0.1105], ["Si", 0.8333, 0.3333, 0.1105], ["Si", 0.0, 0.6667, 0.1105], ["Si", 0.0, 0.1667, 0.1105], ["C", 0.1667, 0.6667, 0.1244], ["C", 0.3333, 0.0, 0.1244], ["C", 0.1667, 0.1667, 0.1244], ["C", 0.3333, 0.5, 0.1244], ["C", 0.5, 0.8333, 0.1244], ["C", 0.5, 0.3333, 0.1244], ["C", 0.6667, 0.6667, 0.1244], ["C", 0.8333, 0.0, 0.1244], ["C", 0.6667, 0.1667, 0.1244], ["C", 0.8333, 0.5, 0.1244], ["C", 0.0, 0.8333, 0.1244], ["C", 0.0, 0.3333, 0.1244], ["Si", 0.1667, 0.6667, 0.1658], ["Si", 0.3333, 0.0, 0.1658], ["Si", 0.1667, 0.1667, 0.1658], ["Si", 0.3333, 0.5, 0.1658], ["Si", 0.5, 0.8333, 0.1658], ["Si", 0.5, 0.3333, 0.1658], ["Si", 0.6667, 0.6667, 0.1658], ["Si", 0.8333, 0.0, 0.1658], ["Si", 0.6667, 0.1667, 0.1658], ["Si", 0.8333, 0.5, 0.1658], ["Si", 0.0, 0.8333, 0.1658], ["Si", 0.0, 0.3333, 0.1658], ["C", 1.0, 0.5, 0.1795], ["C", 0.1667, 0.8333, 0.1795], ["C", 0.0, 0.0, 0.1795], ["C", 0.1667, 0.3333, 0.1795], ["C", 0.3333, 0.6667, 0.1795], ["C", 0.3333, 0.1667, 0.1795], ["C", 0.5, 0.5, 0.1795], ["C", 0.6667, 0.8333, 0.1795], ["C", 0.5, 1.0, 0.1795], ["C", 0.6667, 0.3333, 0.1795], ["C", 0.8333, 0.6667, 0.1795], ["C", 0.8333, 0.1667, 0.1795], ["Si", 1.0, 0.5, 0.2211], ["Si", 0.1667, 0.8333, 0.2211], ["Si", 0.0, 0.0, 0.2211], ["Si", 0.1667, 0.3333, 0.2211], ["Si", 0.3333, 0.6667, 0.2211], ["Si", 0.3333, 0.1667, 0.2211], ["Si", 0.5, 0.5, 0.2211], ["Si", 0.6667, 0.8333, 0.2211], ["Si", 0.5, 1.0, 0.2211], ["Si", 0.6667, 0.3333, 0.2211], ["Si", 0.8333, 0.6667, 0.2211], ["Si", 0.8333, 0.1667, 0.2211], ["C", 0.1667, 0.6667, 0.2349], ["C", 0.3333, 0.0, 0.2349], ["C", 0.1667, 0.1667, 0.2349], ["C", 0.3333, 0.5, 0.2349], ["C", 0.5, 0.8333, 0.2349], ["C", 0.5, 0.3333, 0.2349], ["C", 0.6667, 0.6667, 0.2349], ["C", 0.8333, 0.0, 0.2349], ["C", 0.6667, 0.1667, 0.2349], ["C", 0.8333, 0.5, 0.2349], ["C", 0.0, 0.8333, 0.2349], ["C", 0.0, 0.3333, 0.2349], ["H", 0.1667, 0.6667, 0.2584], ["H", 0.3333, 0.0, 0.2584], ["H", 0.1667, 0.1667, 0.2584], ["H", 0.3333, 0.5, 0.2584], ["H", 0.5, 0.8333, 0.2584], ["H", 0.5, 0.3333, 0.2584], ["H", 0.6667, 0.6667, 0.2584], ["H", 0.8333, 0.0, 0.2584], ["H", 0.6667, 0.1667, 0.2584], ["H", 0.8333, 0.5, 0.2584], ["H", 0.0, 0.8333, 0.2584], ["H", 0.0, 0.3333, 0.2584], ["N", 0.9949, 0.5091, 0.6404], ["Zr", 0.7882, 0.2845, 0.8288], ["N", 0.3341, 0.1736, 0.6405], ["Ga", 0.8835, 0.6083, 0.7807], ["O", 0.5421, 0.8994, 0.6952], ["O", 0.9499, 0.4351, 0.7009], ["O", 0.152, 0.1946, 0.6862], ["O", 0.1706, 0.8397, 0.863], ["Ga", 0.8305, 0.9948, 0.9385], ["O", 0.3792, 0.0907, 0.8527], ["O", 0.9355, 0.2735, 0.8061], ["O", 0.902, 0.4175, 0.8631], ["Ga", 0.3862, 0.9645, 0.8804], ["O", 0.8518, 0.8322, 0.9181], ["Ga", 0.668, 0.6614, 0.6579], ["Zr", 0.9618, 0.2927, 0.8925], ["O", 0.8395, 0.1851, 0.6375], ["Zr", 0.8727, 0.7751, 0.7272], ["N", 0.763, 0.9049, 0.7409], ["O", 0.1412, 0.9774, 0.917], ["O", 0.3113, 0.8047, 0.738], ["N", 0.5949, 0.2457, 0.8057], ["O", 0.1661, 0.8303, 0.6386], ["O", 0.168, 0.6156, 0.8294], ["O", 0.1837, 0.3242, 0.964], ["Ga", 0.5631, 0.5917, 0.7809], ["N", 0.3205, 0.828, 0.9158], ["Ga", 0.9986, 0.8184, 0.9424], ["O", 0.0027, 0.5122, 0.9625], ["O", 0.3349, 0.6831, 0.6355], ["O", 0.8835, 0.7196, 0.8637], ["Ga", 0.8764, 0.8456, 0.8307], ["O", 0.6874, 0.3268, 0.9638], ["O", 0.3058, 0.1379, 0.9626], ["O", 0.847, 0.0756, 0.6831], ["N", 0.4454, 0.6821, 0.7938], ["N", 0.5133, 0.0037, 0.6412], ["Ga", 0.5468, 0.834, 0.8221], ["Ga", 0.1586, 0.6445, 0.9306], ["N", 0.1994, 0.3725, 0.7945], ["Ga", 0.336, 0.9953, 0.9393], ["O", 0.6705, 0.4804, 0.9188], ["O", 0.9905, 0.6552, 0.9193], ["Ga", 0.0319, 0.8819, 0.8832], ["Zr", 0.4979, 0.2008, 0.6693], ["Zr", 0.0039, 0.6237, 0.8465], ["O", 0.6746, 0.33, 0.6381], ["Ga", 0.6901, 0.9531, 0.8728], ["O", 0.4964, 0.5161, 0.6382], ["Ga", 0.1756, 0.5298, 0.6542], ["Zr", 0.0711, 0.189, 0.8264], ["N", 0.3223, 0.3298, 0.914], ["Ga", 0.3455, 0.8513, 0.6621], ["O", 0.4465, 0.6246, 0.7339], ["Ga", 0.3376, 0.6748, 0.7594], ["O", 0.3113, 0.6351, 0.9623], ["O", 0.0391, 0.0037, 0.8517], ["Ga", 0.0469, 0.3577, 0.7705], ["Ga", 0.0085, 0.163, 0.6568], ["O", 0.8667, 0.4973, 0.8127], ["O", 0.0005, 0.7817, 0.8115], ["Ga", 0.4405, 0.9813, 0.7209], ["O", 0.2309, 0.6671, 0.684], ["Ga", 0.6513, 0.1433, 0.9342], ["Zr", 0.0921, 0.6418, 0.7179], ["Ga", 0.2934, 0.4539, 0.8867], ["O", 0.995, 0.9925, 0.964], ["Ga", 0.1667, 0.1658, 0.9343], ["O", 0.8231, 0.141, 0.8591], ["O", 0.0255, 0.9818, 0.7182], ["Ga", 0.6687, 0.9969, 0.6618], ["Ga", 0.5077, 0.4889, 0.7176], ["N", 0.4864, 0.4084, 0.7575], ["Ga", 0.4674, 0.2735, 0.8321], ["O", 0.8029, 0.1295, 0.9636], ["O", 0.7552, 0.6735, 0.7698], ["N", 0.9054, 0.2048, 0.7474], ["N", 0.0121, 0.001, 0.641], ["Zr", 0.1384, 0.9946, 0.677], ["Ga", 0.9152, 0.0735, 0.7198], ["N", 0.8161, 0.6576, 0.638], ["O", 0.1634, 0.8373, 0.9645], ["Ga", 0.5219, 0.0604, 0.786], ["O", 0.5343, 0.3963, 0.8658], ["O", 0.4967, 0.0097, 0.9639], ["Ga", 0.4927, 0.3125, 0.9043], ["O", 0.0009, 0.7131, 0.7501], ["N", 0.4595, 0.3485, 0.6901], ["N", 0.4846, 0.1307, 0.9113], ["O", 0.8171, 0.3098, 0.9177], ["O", 0.3443, 0.9224, 0.7984], ["Ga", 0.2828, 0.5439, 0.8189], ["Ga", 0.575, 0.5839, 0.851], ["Ga", 0.3244, 0.3106, 0.7817], ["O", 0.8352, 0.6645, 0.9649], ["O", 0.789, 0.4263, 0.7525], ["N", 0.568, 0.1325, 0.7466], ["O", 0.1372, 0.5408, 0.7549], ["Ga", 0.3427, 0.4805, 0.9434], ["O", 0.5073, 0.9099, 0.8569], ["Ga", 0.9781, 0.675, 0.6556], ["O", 0.5502, 0.4918, 0.8152], ["Ga", 0.3213, 0.3276, 0.661], ["Zr", 0.2172, 0.9598, 0.8227], ["N", 0.2699, 0.176, 0.8118], ["Ga", 0.8325, 0.4737, 0.9375], ["Ga", 0.5989, 0.3157, 0.7649], ["N", 0.6707, 0.6697, 0.6997], ["O", 0.6967, 0.229, 0.6894], ["O", 0.9192, 0.0066, 0.8023], ["N", 0.0078, 0.7541, 0.693], ["Ga", 0.6022, 0.7918, 0.7167], ["O", 0.508, 0.5136, 0.9657], ["N", 0.4749, 0.6283, 0.9133], ["Ga", 0.839, 0.3484, 0.6617], ["O", 0.6551, 0.0066, 0.7999], ["O", 0.6663, 0.834, 0.6396], ["Ga", 0.4826, 0.8059, 0.9204], ["O", 0.1489, 0.4848, 0.908], ["Zr", 0.6623, 0.6537, 0.9328], ["Ga", 0.7925, 0.2832, 0.727], ["O", 0.1263, 0.3162, 0.8621], ["N", 0.6695, 0.9752, 0.9139], ["O", 0.3851, 0.5558, 0.8533], ["N", 0.6843, 0.7979, 0.845], ["N", 0.1693, 0.3546, 0.6411], ["O", 0.6817, 0.8229, 0.9638], ["N", 0.3378, 0.9964, 0.6889], ["Ga", 0.8019, 0.0264, 0.7739], ["O", 0.9914, 0.1469, 0.9171]]}, "definitions": "The barrier for holes is the channel's valence edge less the insulator's, and that for electrons is the insulator's conduction edge less the channel's. By our own rule, the glass's valence edge passes over one filled level for every 20 anions, which in oxides usually puts it 0.2 to 0.7 eV under the highest, and with nitrogen can put it further. Its conduction edge passes over up to as many empty levels that are spread over fewer than ten atoms.", "run_times": ["r²SCAN and HSE06 on the channel's crystal (8 atoms): 8 s on 16 vCPUs (Intel Xeon).", "melt, quench and vibrations of the glass with PET-MAD, 6 runs (122 atoms): 2,583 to 2,715 s each on 4 vCPUs (AMD EPYC).", "r²SCAN relaxation of the glass in the DFT code, 6 runs (122 atoms): 161 to 732 s each on 16 vCPUs (AMD EPYC, Intel Xeon).", "levels of the glass in the DFT code, once with HSE06 and twice with dielectric-dependent PBE0, 6 runs (122 atoms): 351 to 738 s each on 16 vCPUs (AMD EPYC, Intel Xeon).", "melt and quench of the insulator on the channel with PET-MAD, 10 runs (298 atoms): 1,247 to 2,070 s each on 16 vCPUs (AMD EPYC, Intel Xeon).", "r²SCAN relaxation of the stack in the DFT code, 10 runs (394 atoms): 254 to 827 s each on 16 vCPUs (AMD EPYC, Intel Xeon)."]}